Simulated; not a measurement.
{"formula": "Ba2RuOsO6", "space_group": "R-3m", "property": "orbital make-up of the electronic states", "method": {"name": "r²SCAN, with Löwdin's projections of the states", "program": "our DFT code", "known_error": "In our tests on 61 crystals, our DFT code and VASP agreed within 0.05 eV on a centre and 1 point on a share nine times in ten, but another choice of orbitals often changes a share by 10 to 60% of itself, and typically moves a centre by 0.1 eV, or by 0.3 for an early metal's d and 0.7 for a metal's p."}, "notes": ["Our DFT code projects the states on free atoms' orbitals, made orthogonal by Löwdin's method, and our own script averages over energy, so counts and shares are approximate.", "A shell's centre is the mean energy of the middle 80% of its filled states, over all its element's atoms, and its marks are the means around their 10% and 90% points. Its count includes its share of the bonds, so a formally empty shell has one too.", "What a shell has below the lowest energy that is counted, as in the 2s bands of N, O and F, is left out, so its count can be short.", "Energies are from the Fermi level, and states are counted down to −12 eV, or −17 for Ba 5p. A shell may have gaps between its marks, so its centre is a mean and needn't be a level. Weight in a distant band can pull a mark far out, and the centre too.", "Densities of states are of both spins, and are converged to about 5%, except beside narrow peaks and in dips. Those at the Fermi level are averaged over about 0.1 eV, so beside a steep edge they take in its tail.", "The rest of the states lies in shells that aren't named, such as most elements' outer s, or in no orbital, as between the atoms. Most metals' empty p shells aren't projected on, so their neighbours' counts and shares take in part of that weight.", "The empty d shell of Ba is projected on for the shares, and not for the counts.", "The d shell of Ba is wide enough to take in part of the neighbours' states, so its weight at the Fermi level can be too high.", "These states are calculated without spin–orbit coupling, which would split Ba 5p and Os 5d.", "The remaining notes are on the crystal's structure and ground state.", "Without a U, r²SCAN can turn an insulating oxide or halide with moments into a metal.", "The magnetic orders were compared without spin–orbit coupling, which is strong on Os, and can change which is lowest.", "r²SCAN can give a metal moments that are too large, or that the real one lacks, and can choose the wrong order."], "caution": "The crystal's structure or ground state is in some doubt; see the notes after the results.", "values": {"filled_shells": {"Ba 5p": {"electrons_per_atom": 5.9, "centre_eV": -12.72, "lower_mark_eV": -13.0, "upper_mark_eV": -11.4}, "Ru 4d": {"electrons_per_atom": 6.3, "centre_eV": -3.02, "lower_mark_eV": -7.0, "upper_mark_eV": -0.3}, "Os 5d": {"electrons_per_atom": 5.4, "centre_eV": -5.14, "lower_mark_eV": -7.7, "upper_mark_eV": -0.8}, "O 2p": {"electrons_per_atom": 5.0, "centre_eV": -4.62, "lower_mark_eV": -7.2, "upper_mark_eV": -2.1}}, "states_at_the_fermi_level_per_eV_per_atom": 0.25, "mean_states_per_eV_per_atom_in_ranges_from_the_fermi_level": {"−1.5 to 0 eV": 0.41, "−0.3 to 0 eV": 0.38, "0 to 0.3 eV": 0.27, "0 to 1.5 eV": 0.27}, "shares_at_the_fermi_level_percent": {"Ru 4d": 37, "O 2p": 30, "Os 5d": 26, "Ba 5d": 4, "the rest": 2}, "states_at_the_fermi_level_per_eV_per_atom_of_its_element": {"Ba 5d": 0.05, "Ru 4d": 0.94, "Os 5d": 0.67, "O 2p": 0.13}}, "structure": {"cell": {"a": 5.769, "c": 28.476}, "sites": [["Ba", "6c", 0, 0, 0.1255], ["Ba", "6c", 0, 0, 0.2879], ["Ru", "6c", 0, 0, 0.4114], ["Os", "3a", 0, 0, 0], ["Os", "3b", 0, 0, 0.5], ["O", "18h", 0.1568, 0.8432, 0.4575], ["O", "18h", 0.16, 0.84, 0.0393]], "relaxed_in": "r²SCAN", "starting_structure": "a calculated one from the Alexandria database"}, "ground_state": {"method": "r²SCAN", "program": "our DFT code", "energy_above_hull_meV_per_atom": 7, "magnetic_order": "antiferromagnetic"}, "notes_on_the_results": {"notes": ["Within 1.5 eV of the Fermi level the density of states, per eV and atom and averaged over about 0.1 eV, is highest (0.61) at −0.45 eV. It stays above half of that from −0.93 to −0.12 eV. Within 1.5 eV of the Fermi level it is lowest (0.13) at +1.20 eV.", "The remaining notes are on the crystal's structure and ground state.", "The Os ions lie on a symmetry axis and, by a rough count from the net moment, may have their d level partly filled. Uniform strains that split it led to no clearly lower state, but no run started from a Jahn–Teller distortion that alternates from ion to ion. So r²SCAN could have missed a gap that needs such a distortion, or an order of the orbitals or charges.", "Spin–orbit coupling takes the ground state's density of states at the Fermi level from 0.25 to 0.31 per eV per atom."]}, "run_times": {"this_property": ["Our DFT code, r²SCAN single point with density of states, 2 runs (40 atoms, 7×7×7 k-mesh, 13×13×13 k-mesh for the density of states, spin-polarised): 37 to 38 min each on 16 vCPUs (Intel Xeon).", "Of these, the runs added for the analysis of the shells (methods run: r²SCAN) used 10 vCPU-hours.", "Of these, the runs added for the analysis of the Fermi level (methods run: r²SCAN) used 9.9 vCPU-hours.", "A calculation may also rest on runs that weren't added for it."]}}